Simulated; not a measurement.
{"material": "amorphous SiO₂/largely crystalline HfO₂ with an oxide layer of 50% Ce and 50% Y", "family": "dipole layers between amorphous silica and largely crystalline hafnia", "design": {"dopant": "Y", "codopant": "Ce", "share": 50}, "added_cations_1e14_per_cm2": {"Ce": 3.63, "Y": 3.63}, "method": "Learned potentials made this structure. NEP89 quenched the two films, and PET-MAD relaxed them, and then, with every mass set to 25 u, melted the middle of the stack at 5000 K, held it at 3200 K for 4.5 ps, cooled it to 1400 K in 9 ps and then to 100 K, and relaxed it. r²SCAN at 500 eV (PAW, Γ point, dipole correction) then relaxed it for up to 12 steps, towards 0.12 eV/Å. Atoms tagged 0 stayed where the potentials put them, and those tagged 2 moved as one body. The undoped stacks' and crystalline oxides' values were calculated beforehand in the DFT code, with the same PAW files. A threshold shift is the vacuum step of a blank, which is the same stack with a layer of HfO₂, less this stack's.", "check_against_measurements": "This method missed its check: for six elements, differences between mean shifts were 0.32 V off, where 0.25 was allowed and predicting no change gives 0.44. That supports a large change's direction, and not its size. The other quantities are unchecked. No measured shift was compared for Ce. Measured with Y alone, in other stacks: −0.14 V for 0.1 nm of its oxide, and −0.22 V for 0.7 nm (Zheng et al., IEEE Transactions on Electron Devices, 2022).", "limits": "There is no silicon channel, gate metal or fixed charge, and the layer was put at the interface by hand. The potentials have no explicit long-range electrostatics. PET-MAD's energies favour large dipoles more than r²SCAN's do, so it probably exaggerates differences between layers. The slab's free faces can set its gap. The melt's height is fixed by an assumed volume for each oxide, which the added thickness mostly repeats.", "note": "This is one small glass. Its step scatters from glass to glass by 0.6 to 1.2 V, depending on the layer, so only the mean of many is a prediction. A state's shares are as the DFT code divides it among the atoms, and another division would give other shares.", "zero_of_the_shifts": "The blank only adds HfO₂ to HfO₂, which should shift nothing, yet its vacuum step lies 0.26 ± 0.05 V from that of the stack with no layer, for an unknown cause. So the zero of these shifts is unsure by about that much, and those from the blank were mostly more negative than the measured ones.", "threshold_shift_of_all_cells_V": {"mean": -0.413, "standard_error": 0.062, "cells": 125, "mean_from_the_stack_with_no_layer": -0.145}, "r2SCAN": {"vacuum_step_hafnia_less_silica_eV": -1.912, "slab_gap_eV": 0.805, "highest_filled_state_shares": {"O": 0.95, "Si": 0.04, "Hf": 0.0, "Y": 0.01, "Ce": 0.0}, "lowest_empty_state_shares": {"O": 0.04, "Si": 0.0, "Hf": 0.0, "Y": 0.0, "Ce": 0.96}, "threshold_shift_V": -0.474, "largest_force_left_eV_per_angstrom": 0.399, "dopants": {"Ce": {"effective_coordination_number": 4.83, "oxygen_bond_angstrom": 2.217, "share_of_its_oxygens_on_Si": 0.37, "share_of_its_oxygens_on_Hf": 0.63}, "Y": {"effective_coordination_number": 4.87, "oxygen_bond_angstrom": 2.239, "share_of_its_oxygens_on_Si": 0.67, "share_of_its_oxygens_on_Hf": 0.38}}, "Si_O_Si_bridges": 40, "oxygens_on_one_Si": 16, "O_O_bonds": 0}, "structure_from_the_learned_potentials": {"cell_angstrom": [10.5, 10.5, 30.0], "elements": "O Si Si Si O O O Si O O O Si Si O Si O Si Si Si O Si O O Si O O O Si Si O O O O O Si O O Si O O Si O O O O Si O O Si O O O O Si O Si O O O Si Si O O Si O O O O O O O O Hf O O Hf O O O O Hf O O Hf Hf O Hf O O O Hf O Hf O O O O O Hf O Hf O O O Hf O O Hf O O Hf Hf O O Hf O O O O Hf Hf O O O O Hf O Hf O O Hf O O O Hf O O O Hf O Hf O O Hf Y O Ce O O Ce Y O Y O O O O O O Ce O Y O O O Ce", "tags": "1110001111100100011011100101100111000101100000110010101100000111001000012121221112122112221111122121211122121111212222112211112222121122222211211111111111111111111111", "positions_angstrom": [[6.175, 3.638, 11.77], [5.637, 4.824, 10.922], [6.559, 7.14, 9.4], [1.159, 3.825, 6.208], [6.919, 7.622, 6.223], [6.469, 1.469, 6.445], [0.001, 4.206, 10.178], [9.362, 3.743, 11.27], [3.983, 2.886, 13.27], [0.289, 0.406, 13.164], [3.494, 8.3, 11.028], [8.874, 3.632, 6.533], [10.361, 4.846, 8.708], [1.552, 2.693, 13.905], [3.841, 4.795, 6.011], [1.033, 4.197, 7.794], [7.846, 0.888, 7.122], [8.289, 1.198, 10.19], [3.35, 9.862, 10.467], [4.77, 3.497, 5.612], [10.178, 5.957, 12.995], [9.851, 0.738, 10.339], [8.546, 0.463, 15.424], [8.081, 8.376, 7.107], [1.217, 0.791, 8.444], [9.036, 5.154, 12.044], [1.856, 8.238, 7.625], [6.988, 0.806, 15.119], [0.555, 10.441, 9.646], [8.982, 2.022, 6.826], [10.392, 9.069, 9.077], [6.784, 5.654, 10.103], [5.997, 7.997, 10.645], [5.082, 8.105, 13.161], [2.26, 1.358, 7.342], [3.602, 4.779, 7.611], [3.718, 9.927, 8.835], [0.717, 1.85, 12.694], [2.317, 4.683, 5.419], [8.375, 2.859, 10.337], [3.062, 2.606, 14.556], [7.567, 8.204, 8.666], [1.594, 2.268, 6.193], [10.159, 4.002, 5.581], [4.715, 6.122, 5.69], [6.066, 3.047, 6.496], [4.666, 5.954, 11.689], [7.368, 0.66, 11.346], [0.318, 7.854, 8.101], [0.245, 6.421, 8.874], [1.747, 10.068, 10.644], [8.157, 9.908, 6.566], [3.085, 3.863, 15.598], [4.162, 3.597, 8.553], [1.608, 2.28, 11.43], [4.791, 7.608, 11.661], [7.372, 3.883, 5.971], [3.384, 2.216, 8.154], [7.768, 0.681, 8.708], [3.17, 9.232, 7.458], [5.41, 7.195, 6.7], [4.252, 4.107, 10.092], [10.005, 7.532, 13.096], [5.931, 8.748, 14.36], [5.585, 6.609, 8.215], [2.811, 0.039, 6.565], [4.254, 0.378, 11.273], [9.612, 7.793, 6.98], [8.996, 4.578, 7.856], [4.389, 8.449, 6.768], [5.712, 3.369, 8.067], [6.24, 10.337, 14.015], [4.208, 10.485, 24.152], [10.435, 2.474, 18.772], [5.68, 10.486, 22.767], [4.956, 10.13, 20.654], [2.916, 8.743, 24.524], [8.201, 6.985, 22.573], [5.064, 5.945, 16.38], [6.695, 9.007, 20.913], [9.981, 0.998, 17.14], [8.204, 3.486, 22.574], [0.509, 10.12, 15.992], [4.208, 3.486, 24.155], [6.792, 5.239, 23.059], [8.424, 0.128, 18.452], [1.491, 3.715, 19.886], [5.676, 6.987, 22.765], [0.109, 1.736, 24.575], [0.109, 8.737, 24.578], [6.851, 1.551, 18.378], [10.188, 4.872, 20.025], [9.056, 3.885, 18.661], [4.163, 8.335, 20.588], [5.679, 5.308, 20.968], [2.955, 10.487, 22.567], [5.356, 8.735, 24.58], [7.401, 8.108, 14.546], [9.46, 3.486, 24.156], [9.787, 5.345, 14.526], [1.542, 5.24, 23.053], [3.588, 3.886, 19.892], [0.681, 10.279, 18.453], [5.063, 2.515, 18.29], [1.546, 1.738, 23.052], [0.424, 6.989, 22.762], [9.438, 5.102, 17.168], [6.796, 1.736, 23.06], [6.043, 1.524, 20.821], [8.247, 2.452, 17.231], [4.808, 7.535, 17.335], [0.228, 6.932, 20.337], [5.68, 3.487, 22.768], [9.661, 7.93, 16.27], [1.544, 8.738, 23.051], [0.429, 10.488, 22.762], [0.107, 5.238, 24.578], [5.354, 5.237, 24.581], [1.242, 8.689, 20.968], [5.41, 3.402, 20.425], [9.458, 6.987, 24.155], [8.206, 10.48, 22.575], [9.046, 7.725, 19.768], [1.733, 6.801, 15.986], [5.079, 8.84, 15.732], [1.544, 0.01, 20.163], [2.953, 3.488, 22.571], [9.463, 10.484, 24.154], [8.167, 5.239, 24.529], [8.169, 1.738, 24.53], [1.07, 8.395, 17.047], [2.913, 5.242, 24.524], [3.989, 6.32, 18.746], [7.311, 4.744, 15.437], [6.794, 8.737, 23.058], [2.949, 6.996, 22.569], [0.428, 3.489, 22.763], [2.917, 1.739, 24.524], [4.205, 6.988, 24.153], [5.357, 1.736, 24.581], [3.945, 6.391, 20.72], [1.449, 1.871, 20.894], [8.167, 8.736, 24.531], [7.64, 8.899, 19.187], [5.7, 1.569, 12.327], [1.839, 4.24, 17.988], [4.005, 0.291, 17.169], [6.894, 2.18, 14.287], [3.389, 1.274, 15.418], [8.673, 3.332, 14.926], [2.62, 4.056, 11.914], [1.017, 7.247, 18.642], [4.039, 4.384, 17.545], [10.465, 2.644, 15.99], [5.775, 10.186, 18.772], [1.166, 5.39, 12.717], [3.366, 0.357, 19.535], [1.91, 5.546, 20.907], [6.169, 0.861, 16.511], [8.062, 6.592, 16.062], [6.771, 7.676, 17.868], [9.761, 9.36, 14.243], [7.228, 3.434, 19.409], [9.823, 2.804, 12.56], [3.101, 8.871, 17.394], [1.047, 4.872, 15.99]]}, "structure_after_r2SCAN": {"cell_angstrom": [10.5, 10.5, 30.0], "elements": "O Si Si Si O O O Si O O O Si Si O Si O Si Si Si O Si O O Si O O O Si Si O O O O O Si O O Si O O Si O O O O Si O O Si O O O O Si O Si O O O Si Si O O Si O O O O O O O O Hf O O Hf O O O O Hf O O Hf Hf O Hf O O O Hf O Hf O O O O O Hf O Hf O O O Hf O O Hf O O Hf Hf O O Hf O O O O Hf Hf O O O O Hf O Hf O O Hf O O O Hf O O O Hf O Hf O O Hf Y O Ce O O Ce Y O Y O O O O O O Ce O Y O O O Ce", "tags": "1110001111100100011011100101100111000101100000110010101100000111001000012121221112122112221111122121211122121111212222112211112222121122222211211111111111111111111111", "positions_angstrom": [[6.059, 3.648, 11.83], [5.609, 4.835, 10.926], [6.564, 7.132, 9.396], [1.159, 3.825, 6.208], [6.919, 7.622, 6.223], [6.469, 1.469, 6.445], [-0.02, 4.162, 10.159], [9.339, 3.694, 11.235], [3.798, 2.825, 13.449], [0.12, 0.267, 13.073], [3.49, 8.332, 11.024], [8.874, 3.632, 6.533], [10.361, 4.846, 8.708], [1.324, 2.432, 13.995], [3.841, 4.795, 6.011], [1.033, 4.197, 7.794], [7.846, 0.888, 7.122], [8.248, 1.196, 10.192], [3.334, 9.884, 10.456], [4.77, 3.497, 5.612], [10.238, 5.834, 12.98], [9.82, 0.748, 10.326], [8.441, 0.334, 15.45], [8.081, 8.376, 7.107], [1.217, 0.791, 8.444], [9.036, 5.054, 12.092], [1.856, 8.238, 7.625], [6.899, 0.763, 15.176], [0.535, 10.449, 9.638], [8.982, 2.022, 6.826], [10.392, 9.069, 9.077], [6.776, 5.639, 10.111], [5.999, 7.993, 10.638], [5.063, 8.081, 13.144], [2.26, 1.358, 7.342], [3.602, 4.779, 7.611], [3.718, 9.927, 8.835], [0.637, 1.707, 12.663], [2.317, 4.683, 5.419], [8.311, 2.861, 10.31], [2.767, 2.689, 14.686], [7.567, 8.204, 8.666], [1.594, 2.268, 6.193], [10.159, 4.002, 5.581], [4.715, 6.122, 5.69], [6.066, 3.047, 6.496], [4.638, 5.97, 11.659], [7.313, 0.711, 11.371], [0.318, 7.854, 8.101], [0.245, 6.421, 8.874], [1.73, 10.072, 10.638], [8.157, 9.908, 6.566], [2.651, 4.082, 15.535], [4.162, 3.597, 8.553], [1.591, 2.196, 11.473], [4.778, 7.614, 11.633], [7.372, 3.883, 5.971], [3.384, 2.216, 8.154], [7.768, 0.681, 8.708], [3.17, 9.232, 7.458], [5.41, 7.195, 6.7], [4.243, 4.106, 10.088], [9.954, 7.384, 13.151], [5.849, 8.726, 14.371], [5.585, 6.609, 8.215], [2.811, 0.039, 6.565], [4.212, 0.418, 11.278], [9.612, 7.793, 6.98], [8.996, 4.578, 7.856], [4.389, 8.449, 6.768], [5.712, 3.369, 8.067], [6.063, 10.337, 14.089], [4.139, 10.197, 24.089], [10.244, 2.272, 18.823], [5.612, 10.198, 22.704], [4.84, 9.834, 20.644], [2.847, 8.455, 24.462], [8.132, 6.696, 22.51], [5.051, 5.613, 16.365], [6.578, 8.714, 20.865], [9.813, 0.867, 17.164], [8.135, 3.197, 22.511], [0.372, 10.009, 15.972], [4.139, 3.198, 24.092], [6.723, 4.95, 22.996], [8.289, -0.113, 18.463], [1.29, 3.446, 19.872], [5.606, 6.699, 22.702], [0.04, 1.447, 24.512], [0.04, 8.449, 24.515], [6.743, 1.322, 18.47], [10.011, 4.667, 19.994], [8.839, 3.682, 18.656], [4.046, 8.046, 20.482], [5.459, 5.039, 20.893], [2.886, 10.198, 22.504], [5.287, 8.446, 24.518], [7.353, 8.161, 14.568], [9.391, 3.197, 24.093], [10.038, 5.142, 14.517], [1.473, 4.952, 22.99], [3.392, 3.622, 19.845], [0.588, 10.085, 18.454], [4.914, 2.245, 18.337], [1.476, 1.45, 22.989], [0.355, 6.701, 22.7], [9.099, 4.956, 17.182], [6.726, 1.448, 22.998], [5.939, 1.245, 20.767], [8.087, 2.248, 17.3], [4.636, 7.241, 17.214], [0.106, 6.68, 20.203], [5.611, 3.199, 22.705], [9.762, 7.581, 16.157], [1.476, 8.45, 22.988], [0.36, 10.199, 22.699], [0.038, 4.949, 24.515], [5.285, 4.949, 24.518], [1.178, 8.369, 20.87], [5.193, 3.121, 20.424], [9.389, 6.698, 24.092], [8.137, 10.192, 22.512], [8.956, 7.565, 19.702], [1.953, 6.951, 15.978], [4.962, 8.651, 15.725], [1.45, -0.261, 20.171], [2.884, 3.2, 22.508], [9.394, 10.196, 24.091], [8.098, 4.95, 24.466], [8.1, 1.45, 24.467], [0.989, 8.396, 17.054], [2.844, 4.954, 24.461], [3.746, 6.04, 18.602], [7.431, 4.759, 15.003], [6.725, 8.448, 22.995], [2.88, 6.707, 22.506], [0.359, 3.2, 22.7], [2.848, 1.451, 24.461], [4.136, 6.7, 24.09], [5.288, 1.448, 24.518], [3.755, 6.106, 20.584], [1.329, 1.592, 20.864], [8.098, 8.447, 24.468], [7.474, 8.65, 19.124], [5.628, 1.581, 12.385], [1.664, 3.998, 18.01], [3.944, 0.158, 17.243], [6.871, 2.149, 14.374], [3.213, 1.599, 15.837], [8.81, 3.215, 14.766], [2.642, 3.969, 11.879], [0.799, 6.864, 18.408], [3.862, 4.054, 17.438], [10.294, 2.512, 16.095], [5.646, 9.952, 18.758], [1.19, 5.348, 12.497], [3.263, 0.136, 19.56], [1.754, 5.296, 20.838], [6.066, 0.714, 16.559], [7.904, 6.452, 15.944], [6.592, 7.448, 17.785], [9.661, 9.231, 14.199], [7.057, 3.223, 19.465], [9.764, 2.695, 12.496], [3.021, 8.787, 17.48], [0.849, 5.256, 16.377]]}, "run_times": ["melt and quench of 2 cells with the learned potential PET-MAD, 64 runs (166 atoms): 2,122 to 6,489 s each on 4 vCPUs (AMD EPYC, Intel Xeon).", "r²SCAN relaxation, 128 runs (166 atoms): 437 to 18,633 s each on 16 vCPUs (AMD EPYC, Intel Xeon).", "HSE06 single point, 4 runs (166 atoms): 492 to 839 s each on 16 vCPUs (AMD EPYC)."]}